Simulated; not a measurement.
{"formula": "Ra3PbSe4", "space_group": "Cmmm", "property": "effective masses", "method": {"name": "r²SCAN+rVV10 without spin–orbit coupling or phonons, as the bare bands' conductivity masses, averaged over each edge's carriers at 300 K", "program": "The DFT code and BoltzTraP2 26.3.1", "known_error": "Without spin–orbit coupling, masses in compounds of Tl, Pb, Bi, Po or At can be far off, and in our tests on two lead chalcogenides were about four times the measured ones or more."}, "notes": ["A carrier's mass is the harmonic mean over directions.", "The distance to the next band is the least at one k-point, among the states within 0.1 eV of the edge.", "Spin–orbit coupling on its heavy atoms can change the masses markedly.", "Coordinates of k are in the reciprocal axes of the conventional cell.", "The remaining notes are on the crystal's structure and ground state.", "Nearly all the compounds of Ra from which the hull is built are copies of like elements' compounds, so a missing competing phase is likelier than usual.", "The gap in r²SCAN+rVV10 is typically 20 to 30% too narrow, by our tests.", "With spin–orbit coupling a gap in r²SCAN+rVV10 is usually too narrow, so it needn't be nearer the real one than the gap without."], "structure": {"cell": {"a": 9.387, "b": 13.277, "c": 4.709}, "sites": [["Ra", "2a", 0, 0, 0], ["Ra", "4f", 0.25, 0.25, 0.5], ["Pb", "2b", 0.5, 0, 0], ["Se", "4h", 0.2635, 0, 0.5], ["Se", "4i", 0, 0.2574, 0]], "relaxed_in": "r²SCAN+rVV10", "starting_structure": "a guess, made by putting other elements into another crystal's structure, with its cell estimated from like compounds, by learned potentials and a fit to DFT's volumes"}, "values": {"electron_mass_mₑ": 0.35, "electron_masses_by_direction_mₑ": {"along c": 0.19, "along a": 0.38, "along b": 2.1}, "electron_density_of_states_mass_mₑ": 0.74, "effective_density_of_conduction_states_at_300_K_per_cm3": 1.6e+19, "conduction_bottom_at": "zone-boundary point k = (0.5, 0.5, 0)", "distance_to_the_next_conduction_band_eV": 0.69, "hole_mass_mₑ": 1.3, "hole_masses_by_direction_mₑ": {"along a": 1.1, "along c": 1.3, "along b": 1.6}, "hole_density_of_states_mass_mₑ": 3.8, "effective_density_of_valence_states_at_300_K_per_cm3": 1.8e+20, "valence_top_at": "zone-boundary point k = (0.5, 0.5, 0.5)", "distance_to_the_next_valence_band_eV": 0.0}, "ground_state": {"method": "r²SCAN+rVV10", "program": "dft", "energy_above_hull_meV_per_atom": 34, "magnetic_order": "none"}, "run_times": {"this_property": ["r²SCAN+rVV10 single point with band energies (8 atoms, 32 k-points, bands at 45 k-points): 19 s on 4 vCPUs (AMD EPYC).", "r²SCAN+rVV10 single point with band energies, 5 runs (8 atoms, 32 k-points): from 18 s (bands at 320 k-points) to 22 s (bands at 251 k-points) on 16 vCPUs (AMD EPYC), summing to 1.7 min.", "BoltzTraP2, band interpolation and Boltzmann transport (8 atoms, 7 bands, 780 irreducible k-points): 29 s on 4 vCPUs (AMD EPYC).", "Together these used 31 vCPU-minutes."]}}